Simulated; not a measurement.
{"formula": "Gd5Si3", "space_group": "P6_3/mcm", "property": "relaxed structure and ground state", "method": {"name": "RPBE", "program": "dft", "in_general": "The crystal is relaxed with density functional theory in a plane-wave PAW code, using RPBE, a GGA functional, with spin. DFT starts from a learned potential's guess (PET-MAD or PET-OMat) where that lies near the starting structure, and from the starting structure too where the guess goes far. A few collinear magnetic orders are tried wherever a moment survives, and the relaxation keeps the starting symmetry unless such an order lowers it. All this is at 0 K, for perfectly ordered crystals, without zero-point energy, spin–orbit coupling, a Hubbard U or long-range dispersion forces."}, "values": {"volume_Å3_per_atom": 26.28, "density_g_per_cm3": 6.87, "formation_energy_eV_per_atom": -0.66, "band_gap_eV": 0.0, "magnetic_order": "ferromagnetic", "net_spin_moment_μB_per_formula_unit": 37.71, "largest_atomic_spin_moment_μB": 7.2}, "structure": {"cell": {"a": 8.666, "c": 6.465}, "sites": [["Gd", "4d", "1/3", "2/3", 0], ["Gd", "6g", 0.2596, 0, 0.25], ["Si", "6g", 0.614, 0, 0.25]], "relaxed_in": "RPBE", "starting_structure": "a measured one from the Crystallography Open Database", "before_relaxation": {"space_group": "P6_3/mcm", "cell": {"a": 8.513, "c": 6.421}, "sites": [["Gd", "4d", "1/3", "2/3", 0], ["Gd", "6g", 0.2424, 0, 0.25], ["Si", "6g", 0.6044, 0, 0.25]]}}, "measured": ["Measured at an unlisted temperature: a = 8.513 Å and c = 6.421 Å (Journal of Solid State Chemistry 177, 415, 2004; COD 1533596). The relaxed volume is 4.3% larger. In the measured cell, the relaxed fractional coordinates put every atom within 0.15 Å of its measured place."], "notes_on_the_results": {"notes": ["Relaxed Gd₅Si₃: space group P6_3/mcm, 16 atoms in the primitive cell, 26.28 Å³ per atom, 6.87 g/cm³", "Neighbours: Gd1 has 6 Si at 3.14 Å and 8 Gd (2 at 3.23 and 6 at 3.63 Å). Gd2 has 5 Si (2 at 2.95, 1 at 3.07 and 2 at 3.41 Å) and 4 Gd at 3.63 Å. Si has 9 Gd at 2.95 to 3.41 Å. The shortest Si–Si distance is 3.79 Å.", "Formation energy: −0.660 eV per atom, from ferromagnetic hcp Gd (space group P6_3/mmc) and Si (space group Fd-3m).", "Magnetism: ferromagnetic, with a net moment of 37.71 μB per formula unit (μ₀M = 2.090 T). The moments within atomic spheres, whose radii are about 0.4 of each atom's shortest bond and so grow with it, are Gd1 7.20, Gd2 7.15, Si −0.10 μB.", "This is the lowest state found from ten collinear starts. On the structure relaxed from parallel spins, rougher runs with fewer k-points give the states these energies in meV per Gd, by the share of pairs that are opposed: parallel, 0; none of Gd1–Gd1 at 3.23 Å, 1/3 of Gd1–Gd2 at 3.63 Å and 2/3 of Gd2–Gd2 at 3.90 Å, +32; half of Gd1–Gd1 at 3.23 Å, 1/4 of Gd1–Gd2 at 3.63 Å and 2/3 of Gd2–Gd2 at 3.90 Å, +38; all of Gd1–Gd1 at 3.23 Å, half of Gd1–Gd2 at 3.63 Å and none of Gd2–Gd2 at 3.90 Å, +39. With each relaxed and with the full k-points, the best other state lies 26 meV per Gd higher. The list leaves out further states, from +40 up.", "Band gap (RPBE): none, so it is a metal. The density of states at the Fermi level, averaged over about 0.1 eV, is 0.56 per eV per atom. Its spin polarisation is 25%, in favour of the majority spin."]}, "run_times": {"this_calculation": ["RPBE single point, 7 runs (16 atoms, spin-polarised): from 18 s to 39 s (both of those: 96 k-points, light settings) on 4 vCPUs (AMD EPYC), summing to 3.0 min.", "RPBE single point, 6 runs (spin-polarised): from 13 s to 44 s (both of those: 32 atoms, 48 k-points, light settings) on 16 vCPUs, summing to 2.3 min.", "RPBE relaxation, 2 runs (16 atoms, 150 k-points, spin-polarised): 23 s (6 steps) and 47 s (7 steps) on 16 vCPUs.", "RPBE single point with band energies (16 atoms, 288 k-points, bands at 68 k-points, spin-polarised): 32 s on 16 vCPUs (AMD EPYC).", "Together these used 76 vCPU-minutes."]}}